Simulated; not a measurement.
{"formula": "SnBiP2", "space_group": "R-3m", "property": "relaxed structure and formation energy", "method": {"name": "r²SCAN", "program": "dft", "known_error": "On compounds other than oxides and halides in our tests, it missed measured formation enthalpies by 0.06 eV per atom and volumes by 1.6% on average. Its competing phases and elements may have used any of our builds. Put on one zero, their energies agreed within 0.13 meV per atom in nine of ten, but about one magnetic run in fifty ended in another state."}, "notes": ["A learned potential took the relaxation's first steps, and DFT finished it. No distortion of lower symmetry was looked for, except any that an order of spins or orbitals brings, so the crystal may be unstable against one.", "The values with spin–orbit coupling rest on a further run, with no atom moved. All the others leave it out. In our tests on four compounds of Pb, formation energies lay 0.12 eV per atom below measured enthalpies on average without the coupling, and 0.03 below with it.", "The hull is built from a list of measured and predicted phases of these elements, in the same method. Most of those were relaxed by a learned potential and then loosely by DFT, which in a few left the potential's cell as it was.", "Without spin–orbit coupling, which lowers free atoms of Tl, Pb, Bi and Po, the cohesive energy is too high.", "The states at the Fermi level are averaged over about 0.1 eV.", "Our list of phases has no other structure of this formula, so none was compared.", "r²SCAN puts grey tin, the reference for Sn, about 0.1 eV per atom too far below white tin, the metal (against the real difference in Mehl et al., arXiv:2010.07168). So a metal's formation energy can be about 0.1 eV too high for each Sn atom, as our fit to measured intermetallics also finds, with a wide scatter. That changes its energy above the hull only where elemental Sn is a competing phase."], "structure": {"cell": {"a": 4.01, "c": 19.765}, "sites": [["Sn", "3a", 0, 0, 0], ["Bi", "3b", 0, 0, 0.5], ["P", "6c", 0, 0, 0.255]], "relaxed_in": "r²SCAN", "before_relaxation": {"source": "a calculated one from the Alexandria database", "space_group": "R-3m", "cell": {"a": 4.055, "c": 19.676}, "sites": [["Sn", "3a", 0, 0, 0], ["Bi", "3b", 0, 0, 0.5], ["P", "6c", 0, 0, 0.2545]]}}, "values": {"formation_energy_eV_per_atom": 0.083, "energy_above_hull_meV_per_atom": 114, "cohesive_energy_eV_per_atom": 3.0, "band_gap_eV": 0.0, "states_at_fermi_level_per_eV_per_atom": 0.41, "unenhanced_sommerfeld_coefficient_mJ_per_K2_per_mol_of_atoms": 0.96, "density_g_per_cm3": 7.05, "volume_Å3_per_atom": 22.94, "magnetic_order": "none", "formation_energy_with_spin_orbit_eV_per_atom": 0.13, "band_gap_with_spin_orbit_eV": 0.0, "states_at_fermi_level_with_spin_orbit_per_eV_per_atom": 0.51, "dimensions_of_bonding": 3, "is_polar": false, "nearest_neighbours_Å": {"Sn–P": 2.79, "Bi–P": 2.9}, "neighbours": {"Sn": "6 P at 2.79 Å [SnP₆ octahedron]", "Bi": "6 P at 2.90 Å [BiP₆ octahedron]", "P": "3 Sn at 2.79 Å and 3 Bi at 2.90 Å"}, "lowest_mixture_of_other_formulas": [{"formula": "SnP", "space_group": "P-3", "share_of_atoms": 0.5, "formation_energy_eV_per_atom": -0.053, "structure_is_from": "our own calculations"}, {"formula": "P", "space_group": "P2/c", "share_of_atoms": 0.25, "formation_energy_eV_per_atom": -0.02, "lies_below_the_elements_reference": true}, {"formula": "Bi", "share_of_atoms": 0.25}], "energy_above_that_mixture_meV_per_atom": 114}, "notes_on_the_results": {"notes": ["Through its 6 P, Sn shares edges with 6 Sn and 6 Bi, and corners with 6 Bi. Through its 6 P, Bi shares edges with 6 Sn and 6 Bi, and corners with 6 Sn.", "The formation energy is relative to grey Sn, rhombohedral Bi and black P (measured enthalpies usually start from red P or else from white P, which lies higher).", "No moments survive from a start with parallel spins."]}, "run_times": {"relaxation_and_ground_state": ["The learned potential PET-MAD, first guess at the structure, which DFT may not use (4 atoms): 18 s on 4 vCPUs (Intel Xeon).", "r²SCAN single point, 3 runs (4 atoms): from 4 s (108 k-points, spin-polarised) to 8 s (392 k-points, spin-polarised, light settings) on 4 vCPUs, summing to 17 s.", "r²SCAN relaxation (4 atoms, 500 k-points, 4 steps): 7 s on 4 vCPUs (AMD EPYC).", "r²SCAN relaxation (4 atoms, 2,704 k-points, 4 steps): 8 s on 16 vCPUs (AMD EPYC).", "r²SCAN single point with band energies (4 atoms, 500 k-points, bands at 213 k-points): 12 s on 4 vCPUs (Intel Xeon).", "r²SCAN single point with density of states (4 atoms, 1,372 k-points): 10 s on 4 vCPUs (AMD EPYC).", "r²SCAN+SOC single point with density of states (4 atoms, 1,372 k-points): 16 s on 16 vCPUs (Intel Xeon).", "Together these used 11 vCPU-minutes."]}}